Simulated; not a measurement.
{"step": "C2H6* → 2 CH3*", "face": "TiSi(210)", "about": "Part of a network of reactions for the thermal atomic layer deposition of TiSi on itself. The slab was cut from the crystal at rev-vdW-DF2's lattice (a = 6.520, b = 3.632, c = 4.994 Å), and is 8.2 Å thick, with its lowest 56% of atoms held and Si outermost. In rev-vdW-DF2 it had the lowest surface energy of 38 endings of 9 low-index faces that aren't polar, each in its smallest cell, at chemical potentials midway between those of the film's equilibria with its two neighbouring solids. In rev-vdW-DF2's tests of this slab with Cl, CO and an adatom, a finer k-mesh than the energies' moved an energy of adsorption by up to 0.005 eV (0.3%), a wider cell (where the site was the same) by 0.006 eV (0.4%), and more held layers by 0.03 eV (1.6%), where the percentages are of those energies' mean size.", "method": "Plane-wave PAW DFT in our DFT code. rev-vdW-DF2 made the structures and vibrations, from starts that learned potentials proposed, and r²SCAN+rVV10, optB88-vdW and RPBE are single points on those structures. optB88-vdW is close kin to rev-vdW-DF2, so their agreement shows little, and RPBE has no dispersion, so it binds large fragments too weakly. A star marks what is adsorbed. Each fragment is alone in its cell on a clean face, where a film that grows is crowded and rough. Energies are electronic, with no zero-point energy unless they say so. The slab is Ti32Si32, with its lowest 36 atoms held, in a cell of 0.97 nm² by 25 Å, with a dipole correction. Its k-mesh is 2×2 shifted for structures and 3×3 shifted for energies, which are extrapolated from a Gaussian smearing of 0.2 eV. Each energy had a search for lower electronic states. rev-vdW-DF2's also tested for a magnet, and the other methods have spin only where it found one. Wavenumbers are with the slab held still, so by the reduced mass the stretch of a bond to one of its atoms is too low, by up to about half where that atom is much the lighter. Reactants and products are each at their lowest found, and apart, from runs that aren't among those timed here. Free molecules and solids were relaxed in rev-vdW-DF2 too, in cells and meshes of their own, and each method has one cutoff for them and the slab. Atoms count as bonded within 1.22 times the sum of their covalent radii plus 0.1 Å, and hollows of different stacking aren't told apart.", "search": "The learned potential PET-MAD began 18 scans and 40 guesses with the bonds half made, and refined the lowest, which it also tried at 24 other places. Another learned potential climbed from 32 copies of the lowest tops. DFT tried 4 of the lowest paths, and a lower one may exist. Moves between sites and conformers are taken to be faster than the step. One calculator jumped between all these structures, which is the likely cause of any warning on its trajectory's energy.", "known_errors": ["Against 15 barriers of small molecules on Ru, Rh, Ir and NiAl, derived from measurements (three are those of functionals that match molecular beams, one of them RPBE), the mean absolute error was 0.41 eV (46% of the mean size) in rev-vdW-DF2, 0.50 (55%) in r²SCAN+rVV10, 0.35 (39%) in optB88-vdW and 0.16 (18%) in RPBE. On average rev-vdW-DF2 put the 7 from the gas 0.56 eV (77%) too low, the 5 splittings on the surface 0.29 eV (31%) too low and the 3 recombinations 0.28 eV (22%) too high. In rev-vdW-DF2, 29 differences between them of over 0.2 eV (0.87 on average) were 58% off, and 86% had the right sign. So rev-vdW-DF2 missed our pass mark (0.2 eV and 25%, with differences under 50% off and 85% right in sign). RPBE met it. Trends between faces are barely tested. No measured case had a halogen, a precursor or a large ligand, or was on Mo or a silicide.", "A random 162 steps were searched again on PET-MAD alone, about three times as hard and from another seed. In rev-vdW-DF2 its top was over 0.1 eV lower (about 14% of a typical barrier) in 24, and that much higher in 11. Only 10 of the lower ones were converged saddles that lead to the products, and those were at most 0.5 eV lower.", "As a test of the program alone, VASP made r²SCAN+rVV10 single points on the same structures for 1099 steps of smaller fragments without spin. Its barriers differed from our DFT code's by a mean 0.004 eV (0.6% of their mean size), and by at most 0.03."], "outcome": "The top is a saddle that was converged on DFT's forces, with a negative curvature along its mode. DFT relaxations from its two sides gave the structures before and after it. Those could stop at 0.05 eV/Å, so either may be a shelf and no true minimum.", "top_above_the_reactants_eV": {"rev-vdW-DF2": 2.44, "r²SCAN+rVV10": 2.61, "optB88-vdW": 2.51, "RPBE": 2.85, "range": "0.41 eV, 16% of their mean size (0.17 eV without RPBE)"}, "top_above_the_free_molecule_eV": {"rev-vdW-DF2": 2.08, "r²SCAN+rVV10": 2.2, "optB88-vdW": 2.11, "RPBE": 2.97, "range": "0.89 eV, 38% of their mean size (0.12 eV without RPBE)", "signs": "agree"}, "reaction_energy_eV": {"rev-vdW-DF2": 0.44, "r²SCAN+rVV10": 0.45, "optB88-vdW": 0.54, "RPBE": 0.94, "range": "0.50 eV, 84% of their mean size (0.10 eV without RPBE)", "signs": "agree"}, "rates": {"about": "By transition-state theory, at kT/h over the highest in free energy of the top and the two sides, with no tunnelling, diffusion or count of equivalent paths. Where two fragments meet, a constant is per site, and is to be multiplied by both coverages. The adsorbate's atoms vibrate harmonically on a rigid slab, with imaginary modes and those under 50 cm⁻¹ raised to that, which understates the entropy of what is loosely bound.", "°C": [200, 300, 400], "forward": {"rev-vdW-DF2_zero_point_change_to_the_top_eV": -0.15, "rev-vdW-DF2_prefactor_over_the_top_at_300_°C_per_s": "4.0e+11", "log10_rate_constant_per_s": {"rev-vdW-DF2": [-12.8, -8.5, -5.5], "r²SCAN+rVV10": [-14.6, -10.0, -6.7], "optB88-vdW": [-13.5, -9.1, -6.0], "RPBE": [-17.2, -12.1, -8.6], "range": [4.4, 3.6, 3.1], "range_without_RPBE": [1.8, 1.5, 1.2]}}, "backward": {"rev-vdW-DF2_zero_point_change_to_the_top_eV": -0.03, "rev-vdW-DF2_prefactor_over_the_top_at_300_°C_per_s": "2.5e+13", "log10_rate_constant_per_s": {"rev-vdW-DF2": [-7.7, -3.9, -1.3], "r²SCAN+rVV10": [-9.3, -5.3, -2.5], "optB88-vdW": [-7.3, -3.6, -1.0], "RPBE": [-6.7, -3.2, -0.6], "range": [2.6, 2.1, 1.9], "range_without_RPBE": [2.0, 1.7, 1.5]}}, "from_the_gas": {"about": "Of an ideal gas that is trapped at every collision, and then either leaves or takes this step, on 15 sites a nm².", "collisions_per_site_and_s_at_10_Pa": [15000.0, 13000.0, 12000.0], "log10_chance_per_collision": {"rev-vdW-DF2": [-24.2, -20.5, -17.8], "r²SCAN+rVV10": [-25.6, -21.6, -18.7], "optB88-vdW": [-24.6, -20.8, -18.0], "RPBE": [-33.8, -28.3, -24.5], "range": [9.6, 7.8, 6.7], "range_without_RPBE": [1.4, 1.1, 0.9]}}}, "in_rev-vdW-DF2": {"apart": {"C2H6*": "no bond to the slab", "CH3*": "C to 1 Si and 2 Ti; H to 1 Ti"}, "along_the_path": {"before": {"eV_against_the_top_on_the_structures_mesh": -2.45, "parting_C1–C5_Å": 1.52, "bonded": "no bond to the slab"}, "top": {"eV_against_the_top_on_the_structures_mesh": 0.0, "parting_C1–C5_Å": 2.02, "bonded": "C to 1 Ti; H to 1 Ti (×2); C to 2 Ti"}, "after": {"eV_against_the_top_on_the_structures_mesh": -1.76, "parting_C1–C5_Å": 3.74, "bonded": "C to 1 Si; C to 1 Si and 2 Ti; H to 1 Ti"}}, "at_the_top": {"bonds_to_the_slab_Å": {"C1–Ti(s)": [2.24], "H3–Ti(s)": [2.07], "C5–Ti(s)": [2.45, 2.56], "H6–Ti(s)": [1.81]}, "own_bonds_Å": {"C1–H2": 1.09, "C1–H3": 1.13, "C1–H4": 1.09, "C5–H6": 1.22, "C5–H7": 1.1, "C5–H8": 1.1}, "bader_charge_e": -0.49, "bader_charges_e": {"C1": -0.24, "H2": 0.04, "H3": -0.01, "H4": 0.05, "C5": -0.28, "H6": -0.09, "H7": 0.03, "H8": 0.03}, "work_function_eV": {"clean": 4.59, "with_it": 4.06}, "d_band_centre_of_the_bonded_atoms_when_clean_eV": 1.05, "largest_move_of_a_slab_atom_Å": 0.29, "wavenumbers_cm-1": "405i 112 144 176 214 306 339 351 651 761 781 1081 1169 1284 1315 1325 1420 1446 1902 2688 2921 3020 3027 3106", "structure_Å": "C1 0.00 0.00 2.07; H2 -0.73 -0.78 2.31; H3 -0.51 0.90 1.64; H4 0.51 0.36 2.97; C5 1.69 -0.94 1.50; H6 2.57 -1.62 1.00; H7 1.31 -1.79 2.11; H8 2.30 -0.29 2.14; Ti(s) 0.02 0.03 -0.17; Ti(s) 2.64 -1.15 -0.75"}}, "notes": ["In RPBE the reactant lies above the free molecule at this structure, so that method's rates here mean little.", "No barrier was sought between the gas and its adsorbed state."], "run_times": ["a search for a fragment's poses with the learned potential PET-MAD (72 atoms): 202 s on 16 vCPUs (AMD EPYC).", "a search for a step's saddles with the learned potential PET-MAD (72 atoms): 644 s on 16 vCPUs (AMD EPYC).", "rev-vdW-DF2 search for a saddle and its ends in our DFT code, with the learned potential PET-MAD choosing the steps, 2 runs (72 atoms): 407 to 1,247 s each on 16 vCPUs (AMD EPYC, Intel Xeon).", "rev-vdW-DF2 relaxation of a slab in our DFT code (64 atoms): 52 s on 16 vCPUs (Intel Xeon).", "rev-vdW-DF2 single point on a slab in our DFT code, with a search for lower electronic states, 3 runs (64 to 72 atoms): 60 to 227 s each on 16 vCPUs (AMD EPYC, Intel Xeon).", "r²SCAN+rVV10 single point on a slab in our DFT code, with a search for lower electronic states, 2 runs (64 to 72 atoms): 104 to 346 s each on 16 vCPUs (AMD EPYC, Intel Xeon).", "optB88-vdW single point on a slab in our DFT code, with a search for lower electronic states, 2 runs (64 to 72 atoms): 72 to 82 s each on 16 vCPUs (AMD EPYC, Intel Xeon).", "RPBE single point on a slab in our DFT code, with a search for lower electronic states, 2 runs (64 to 72 atoms): 24 to 32 s each on 16 vCPUs (AMD EPYC, Intel Xeon).", "searches for saddles and their ends with a learned potential, and not DFT (72 atoms): 22 s on one shared H100.", "rev-vdW-DF2 force constants of an adsorbate by finite differences in our DFT code, 2 runs (72 atoms): 214 to 409 s each on 16 vCPUs (AMD EPYC, Intel Xeon)."]}